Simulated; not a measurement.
{"formula": "Sr3Cu2Ga9", "space_group": "Immm", "property": "electric field gradients and quadrupole couplings", "method": {"name": "r²SCAN", "program": "dft", "known_error": "In our tests on 74 crystals, 83 quadrupole couplings of various elements lay typically 10% from the measured ones, and within 25% four times in five, though small ones can be far off."}, "notes": ["The gradients are for atoms at rest. Vzz is the tensor's principal value of largest size. A coupling is the size of eQVzz/h, for the isotope's tabulated quadrupole moment Q (Stone, IAEA, INDC(NDS)-0833, 2021). A site's number counts its element's sites in the structure's order."], "caution": "Some of these results are doubtful; see the notes after them.", "values": {"sites": {"Sr1": {"Vzz_1e21_V_per_m2": -0.49, "asymmetry": 0.11, "isotope": "87Sr", "quadrupole_coupling_size_MHz": 3.59, "highest_NQR_line_MHz": 0.597}, "Sr2": {"Vzz_1e21_V_per_m2": 1.92, "asymmetry": 0.8, "isotope": "87Sr", "quadrupole_coupling_size_MHz": 14.2, "highest_NQR_line_MHz": 2.23}, "Cu": {"Vzz_1e21_V_per_m2": -1.12, "asymmetry": 0.36, "Vzz_axis": "along c", "isotope": "63Cu", "quadrupole_coupling_size_MHz": 5.97, "highest_NQR_line_MHz": 3.05}, "Ga1": {"Vzz_1e21_V_per_m2": -2.78, "asymmetry": 0.35, "isotope": "69Ga", "quadrupole_coupling_size_MHz": 11.5, "highest_NQR_line_MHz": 5.86}, "Ga2": {"Vzz_1e21_V_per_m2": 5.44, "asymmetry": 0.71, "isotope": "69Ga", "quadrupole_coupling_size_MHz": 22.5, "highest_NQR_line_MHz": 12.1}, "Ga3": {"Vzz_1e21_V_per_m2": 2.19, "asymmetry": 0.03, "isotope": "69Ga", "quadrupole_coupling_size_MHz": 9.06, "highest_NQR_line_MHz": 4.53}}}, "structure": {"cell": {"a": 4.394, "b": 9.81, "c": 12.847}, "sites": [["Sr", "2a", 0, 0, 0], ["Sr", "4i", 0, 0, 0.3077], ["Cu", "4h", 0, 0.2102, 0.5], ["Ga", "2d", 0.5, 0, 0.5], ["Ga", "8l", 0, 0.2793, 0.1367], ["Ga", "8l", 0, 0.3625, 0.341]], "relaxed_in": "r²SCAN", "starting_structure": "a calculated one from the Alexandria database"}, "ground_state": {"method": "r²SCAN", "program": "dft", "energy_above_hull_meV_per_atom": 75, "magnetic_order": "none"}, "notes_on_the_results": {"notes": ["By Löwdin's projections, Cu's d orbitals hold 9.73 electrons, and dxy + dx²−y² − (dxz + dyz)/2 − dz² is +0.02, with z along the axis of Vzz. These counts move charge from anions to cations, so they compare only between sites with like neighbours, and to about 0.03 electron. A positive imbalance makes Vzz more positive, but uneven p orbitals, which aren't counted, often outweigh it.", "At Sr1, Sr2, Ga1, Ga2 and Ga3, a coarser mesh of k-points may change the gradient by up to a quarter, or by 0.04 × 10²¹ V/m² where it is small.", "Where the asymmetry is near 1, Vzz's sign and axis say little."]}, "run_times": {"this_property": ["r²SCAN single point with electric field gradients, 2 runs (14 atoms): 15 s (324 k-points) and 18 s (675 k-points) on 16 vCPUs (AMD EPYC).", "r²SCAN single point (14 atoms, 324 k-points): 21 s on 16 vCPUs (AMD EPYC).", "Together these used 14 vCPU-minutes."]}}